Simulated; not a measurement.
{"formula": "K2P3", "space_group": "Fddd", "property": "core-level binding energy in X-ray photoemission", "of": {"line": "P 2p3/2"}, "method": {"name": "HSE06 without the valence electrons' spin–orbit coupling, with a core electron taken out of one atom in a supercell of 60 atoms, and the valence electrons relaxed (ΔSCF)", "program": "dft", "known_error": "In our tests without moments, this calculation in HSE06 missed 25 measured lines of B to Ti by 0.45 eV on average, mostly on the low side."}, "notes": ["The hole leaves the supercell charged. The DFT code adds 0.38 eV for its periodic images, with the electrons' permittivity of 3.6 to 5.2 that it gives in r²SCAN.", "Counted from the valence band's top, an energy tells as much of that top as of the atom's charge, and a spectrum that is counted from the Fermi level would lie higher.", "The sites of P are numbered as the structure lists them, and a value without a site is the mean over its atoms.", "The energies are the calculation's own, with no measured line to set their scale. In the supercell, the DFT code's search for a lower state of the electrons was off. Satellites, vibrations and surfaces are left out.", "The remaining notes are on the crystal's structure and ground state.", "The gap in r²SCAN+rVV10 is typically 20 to 30% too narrow, by our tests."], "values": {"binding_energy_from_the_valence_band_top_eV": 128.95, "binding_energy_from_the_valence_band_top_by_site_eV": {"P1": 128.94, "P2": 128.95}, "counted_from": "the valence band's top"}, "structure": {"origin_choice": 2, "cell": {"a": 8.242, "b": 14.646, "c": 18.573}, "sites": [["K", "16g", 0.125, 0.125, 0.2508], ["K", "16g", 0.125, 0.125, 0.4891], ["P", "16f", 0.125, 0.4782, 0.125], ["P", "32h", 0.1021, 0.3014, 0.8769]], "relaxed_in": "r²SCAN+rVV10", "starting_structure": "a calculated one from the Materials Project"}, "ground_state": {"method": "r²SCAN+rVV10", "program": "dft", "energy_above_hull_meV_per_atom": 0, "magnetic_order": "none"}, "notes_on_the_results": {"notes": ["The same calculation in plain r²SCAN gives a mean of 130.98 eV. Part of that difference is the core's own, and alike in all of the element's crystals."]}, "run_times": {"this_property": ["HSE06 single point (20 atoms, 3×3×3 k-mesh): 29 s on 16 vCPUs (Intel Xeon).", "r²SCAN DFPT permittivity and Born charges with their ground state (20 atoms, 32 k-points, further k-points of its own for the field's response): 29 s on 16 vCPUs (Intel Xeon).", "pydefect, image-charge correction: 2 s on 4 vCPUs (AMD EPYC).", "HSE06 ΔSCF core-level binding energy from a ground state and a spin-polarised core-hole run, 2 runs (60 atoms, 9 k-points): 31 to 58 min each on 32 vCPUs (Intel Xeon).", "r²SCAN+rVV10 single point (20 atoms, 3×3×3 k-mesh): 17 s on 4 vCPUs (Intel Xeon).", "r²SCAN single point (20 atoms, 3×3×3 k-mesh): 14 s on 4 vCPUs (Intel Xeon).", "r²SCAN ΔSCF core-level binding energy from a ground state and a spin-polarised core-hole run, 2 runs (60 atoms, 9 k-points): 4.1 to 4.2 min each on 16 vCPUs (Intel Xeon).", "Together these used 50 vCPU-hours."]}}